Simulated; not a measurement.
{"material": "amorphous Zr₀.₇Ti₀.₃O₁.₂₂N₀.₅₂ on monolayer WSe₂", "family": "amorphous insulators on monolayer channels", "design": {"channel": "WSe2", "host": "Zr", "guest": "Ti", "share": 0.3, "nitrogen": 0.3}, "what": "one periodic stack of amorphous Zr₀.₇Ti₀.₃O₁.₂₂N₀.₅₂ and monolayer WSe₂, with two interfaces", "formula": "Ti13W12Zr31H8N24O56Se24", "method": "A stack is periodic, with one perfect trigonal prismatic sheet of 12 formula units between the two faces of a film of the insulator. The film was melted and quenched alone by the learned potential PET-MAD, with every mass set to 25 u, and four hydrogens on each face, which extra anions balance (two H₂O in an oxide). Restraints kept it within 21 Å, the anions apart, and each hydrogen on an anion near its face. That potential, with D3's dispersion, laid the sheet on the film and set the stack's height. Then r²SCAN+rVV10 relaxed its atoms for up to about eight steps at Γ, and r²SCAN at one other k-point lined up the sheet and the film's middle by the potentials at their atoms. The insulator's edges are medians over 6 cells of the glass alone, which PET-MAD quenched and r²SCAN relaxed. They are from PBE0 with 1/ε∞ of exact exchange, in one snapshot of PET-MAD's zero-point and 300 K vibrations. The sheet is cut from the 2H crystal, as r²SCAN+rVV10 relaxes that. Its edges are the free sheet's in HSE06, each moved as spin–orbit coupling moves r²SCAN's. The code is our DFT code, but for the crystal, the spin–orbit shifts and the glass's ε∞, which are VASP's.", "check_against_measurements": {"summary": "This method failed its check, against 20 barriers for holes by photoemission on MoS₂ and WS₂ of one or more layers. A change of insulator was 1.31 eV off (root mean square), where 0.5 was allowed and predicting no change gives 1.28. The values were 1.0 eV off, and the worst, one each of TiO₂ and ZnO, 2.5 eV. Three changes of channel on silica were 0.95 eV off, against 0.57. Six conduction edges by internal photoemission were from 0.4 eV too low to 1.4 eV too high. These figures are from before hydrogen was tethered to the anions in the melt. The channel's gap, which the barrier for electrons subtracts, is unchecked, as are the density, the permittivity and the bonds.", "properties": {}}, "caveats": ["The barriers rest on the dipoles of the film's faces, which the potential and the assumed amount of hydrogen set, and the standard errors leave that out. The potential feels no long-range field, and nothing keeps a film unpolarised. So a stack's barriers are for the film's middle, between faces whose own can differ by 2 eV. An insulator that is grown on a sheet may meet it quite differently, and its screening of the sheet's gap isn't included.", "A stack has a gap if r²SCAN gives it over 0.3 eV at its one k-point. The others are averaged in, and the mean is unsound if they are the majority.", "By our own rule, a cell is partly crystallised if its cations' strongest Bragg peak is over half a perfect crystal's. Glassy ones have 0.15 to 0.4 of it, and some lie between.", "The hybrid's gaps of these glasses can miss those of real films by about 2 eV either way. Silica's is 9.9 eV against a measured 8.9 (Afanas'ev and Stesmans, 2000).", "The quick quench leaves defects in some films, such as molecules of water, or silicon with under four anions."], "this_stack": {"electron_barrier_ev": 0.512, "hole_barrier_ev": 1.437, "r2scan_gap_at_one_k_point_ev": 2.07}, "mean_of_all_stacks": {"electron_barrier_ev": 0.474, "hole_barrier_ev": 1.478, "percent_with_a_gap": 100.0}, "partly_crystallised": false, "strongest_bragg_peak_of_the_cations": 0.241, "closest_pair_across_without_hydrogen": {"atoms": "Se–O", "angstrom": 3.17}, "hydrogens_on_no_anion": 0, "oxygens_with_two_or_more_hydrogens": 1, "quench_ps": 13.8, "structure_from_learned_potential": {"lattice_angstrom": [[11.424, 0.0, 0.0], [-5.712, 9.894, 0.0], [0.0, 0.0, 24.475]], "sites_fractional": [["W", 0.158, 0.6561, 0.0699], ["Se", 0.8238, 0.3214, 0.0017], ["Se", 0.824, 0.3201, 0.1374], ["W", 0.3232, 0.9869, 0.0702], ["Se", 0.9912, 0.6556, 0.0024], ["Se", 0.9914, 0.6541, 0.1385], ["W", 0.1576, 0.1548, 0.0702], ["Se", 0.8248, 0.8215, 0.0031], ["Se", 0.8254, 0.8216, 0.1392], ["W", 0.3253, 0.4885, 0.0699], ["Se", 0.9908, 0.1535, 0.0021], ["Se", 0.9922, 0.1566, 0.1385], ["W", 0.4902, 0.8204, 0.0711], ["Se", 0.1585, 0.489, 0.0019], ["Se", 0.1566, 0.4879, 0.1363], ["W", 0.4911, 0.3223, 0.07], ["Se", 0.1574, 0.9878, 0.0023], ["Se", 0.1581, 0.9889, 0.1386], ["W", 0.6583, 0.6553, 0.0711], ["Se", 0.3246, 0.3216, 0.002], ["Se", 0.3241, 0.3216, 0.1379], ["W", 0.8261, 0.9883, 0.0712], ["Se", 0.4926, 0.6556, 0.0026], ["Se", 0.4902, 0.6537, 0.139], ["W", 0.658, 0.155, 0.0699], ["Se", 0.3257, 0.8217, 0.0022], ["Se", 0.3234, 0.8212, 0.1386], ["W", 0.8248, 0.4881, 0.0704], ["Se", 0.4908, 0.1547, 0.0021], ["Se", 0.4904, 0.1542, 0.1369], ["W", 0.9916, 0.8218, 0.0709], ["Se", 0.6585, 0.4893, 0.0027], ["Se", 0.6581, 0.4875, 0.1384], ["W", 0.9901, 0.3203, 0.0694], ["Se", 0.6583, 0.9869, 0.0044], ["Se", 0.6582, 0.9889, 0.1386], ["O", 0.7477, 0.4261, 0.5671], ["O", 0.8041, 0.0769, 0.4068], ["O", 0.585, 0.4531, 0.7772], ["O", 0.9428, 0.673, 0.5324], ["N", 0.8978, 0.4135, 0.2511], ["O", 0.0832, 0.0397, 0.7298], ["O", 0.1859, 0.8843, 0.4037], ["Ti", 0.2106, 0.4284, 0.7114], ["Ti", 0.9669, 0.2308, 0.6449], ["O", 0.5687, 0.674, 0.8444], ["Zr", 0.5049, 0.3401, 0.3281], ["O", 0.0758, 0.5674, 0.7957], ["O", 0.1678, 0.2802, 0.6609], ["O", 0.7183, 0.1277, 0.5134], ["Zr", 0.4367, 0.3936, 0.4711], ["O", 0.1629, 0.6316, 0.4739], ["Ti", 0.2559, 0.7155, 0.793], ["Zr", 0.5801, 0.3321, 0.6193], ["N", 0.9636, 0.3114, 0.4627], ["O", 0.2791, 0.3401, 0.7598], ["N", 0.9959, 0.9925, 0.5069], ["Zr", 0.0809, 0.8483, 0.7141], ["N", 0.8942, 0.3229, 0.3514], ["O", 0.0797, 0.2394, 0.3158], ["Zr", 0.6125, 0.031, 0.5891], ["O", 0.6487, 0.303, 0.3582], ["O", 0.3732, 0.1902, 0.4584], ["O", 0.4285, 0.4097, 0.3881], ["O", 0.1443, 0.9327, 0.2969], ["Ti", 0.0198, 0.2785, 0.3887], ["Zr", 0.3248, 0.3925, 0.5902], ["Zr", 0.8623, 0.3151, 0.5458], ["O", 0.3946, 0.1734, 0.764], ["Zr", 0.4497, 0.7404, 0.6938], ["Ti", 0.925, 0.0112, 0.4368], ["Zr", 0.7411, 0.2638, 0.288], ["N", 0.8925, 0.6538, 0.4307], ["O", 0.9284, 0.0051, 0.2724], ["O", 0.4712, 0.593, 0.568], ["Zr", 0.0882, 0.0621, 0.3312], ["O", 0.3067, 0.5778, 0.761], ["Zr", 0.6517, 0.7169, 0.5361], ["Ti", 0.5621, 0.6224, 0.2928], ["O", 0.8017, 0.7555, 0.587], ["O", 0.4751, 0.3631, 0.5546], ["O", 0.7956, 0.3934, 0.758], ["Zr", 0.9827, 0.9482, 0.5876], ["Zr", 0.5795, 0.8411, 0.8205], ["N", 0.5869, 0.2177, 0.6887], ["Zr", 0.8776, 0.6135, 0.6139], ["N", 0.555, 0.6574, 0.7307], ["O", 0.9061, 0.1676, 0.7201], ["Zr", 0.2727, 0.3937, 0.3269], ["O", 0.0338, 0.6387, 0.3242], ["N", 0.6971, 0.5195, 0.6553], ["O", 0.7091, 0.077, 0.2893], ["Zr", 0.6236, 0.9472, 0.4586], ["Zr", 0.3967, 0.9955, 0.7394], ["O", 0.0198, 0.2942, 0.5745], ["O", 0.9823, 0.5126, 0.5935], ["O", 0.459, 0.4465, 0.2692], ["O", 0.3008, 0.2142, 0.3218], ["N", 0.1925, 0.0976, 0.5817], ["N", 0.2144, 0.8586, 0.7745], ["O", 0.2613, 0.7301, 0.689], ["Zr", 0.1634, 0.5942, 0.627], ["O", 0.5622, 0.264, 0.2595], ["Ti", 0.0187, 0.4747, 0.3037], ["O", 0.5697, 0.0873, 0.4234], ["Zr", 0.0831, 0.7504, 0.4713], ["N", 0.5652, 0.9433, 0.667], ["Ti", 0.1878, 0.1149, 0.5052], ["O", 0.6555, 0.982, 0.8756], ["Zr", 0.7469, 0.946, 0.324], ["O", 0.3134, 0.4911, 0.8684], ["O", 0.3178, 0.5424, 0.6548], ["Zr", 0.3741, 0.696, 0.3934], ["O", 0.2808, 0.7822, 0.5821], ["Ti", 0.9675, 0.4943, 0.7381], ["O", 0.4785, 0.0972, 0.5824], ["N", 0.1848, 0.4486, 0.3903], ["Zr", 0.2744, 0.968, 0.5905], ["O", 0.6605, 0.581, 0.3392], ["O", 0.3544, 0.7377, 0.8524], ["O", 0.3142, 0.7909, 0.3392], ["Zr", 0.3666, 0.0083, 0.4435], ["N", 0.1904, 0.4861, 0.2673], ["Zr", 0.4498, 0.52, 0.7938], ["O", 0.7743, 0.3788, 0.4736], ["Zr", 0.7582, 0.7066, 0.4058], ["N", 0.5981, 0.1218, 0.7821], ["O", 0.9778, 0.6332, 0.6934], ["N", 0.578, 0.8594, 0.5418], ["N", 0.087, 0.1436, 0.4106], ["Ti", 0.7923, 0.5427, 0.4904], ["Ti", 0.5982, 0.2851, 0.7565], ["Ti", 0.165, 0.8082, 0.3334], ["O", 0.226, 0.5283, 0.5598], ["O", 0.4189, 0.6103, 0.3281], ["O", 0.3867, 0.5926, 0.4641], ["Zr", 0.1613, 0.4385, 0.4812], ["N", 0.2279, 0.9434, 0.5071], ["O", 0.7347, 0.8376, 0.4656], ["O", 0.7337, 0.9463, 0.7617], ["O", 0.4091, 0.3259, 0.6539], ["Zr", 0.3735, 0.718, 0.526], ["N", 0.7867, 0.1959, 0.6244], ["O", 0.2751, 0.0081, 0.6788], ["O", 0.5865, 0.8285, 0.3818], ["N", 0.2504, 0.3219, 0.5085], ["Zr", 0.7051, 0.6142, 0.7243], ["Zr", 0.2729, 0.1934, 0.7083], ["Ti", 0.8929, 0.9764, 0.7218], ["O", 0.6647, 0.7934, 0.2695], ["O", 0.0587, 0.8308, 0.6237], ["O", 0.4459, 0.8443, 0.7629], ["N", 0.8918, 0.8991, 0.3733], ["Zr", 0.7075, 0.1124, 0.7108], ["N", 0.8765, 0.8059, 0.7242], ["N", 0.6457, 0.5703, 0.4778], ["N", 0.4112, 0.8454, 0.4573], ["Zr", 0.7611, 0.251, 0.4175], ["N", 0.0513, 0.4238, 0.689], ["O", 0.9127, 0.0287, 0.6435], ["H", 0.9092, 0.9278, 0.2501], ["H", 0.1532, 0.4325, 0.2321], ["H", 0.525, 0.2513, 0.2231], ["H", 0.2592, 0.582, 0.2559], ["H", 0.2175, 0.4317, 0.8643], ["H", 0.6551, 0.9903, 0.9149], ["H", 0.6203, 0.1091, 0.8213], ["H", 0.3265, 0.5855, 0.8707]]}, "structure_after_r2scan": {"lattice_angstrom": [[11.424, 0.0, 0.0], [-5.712, 9.894, 0.0], [0.0, 0.0, 24.475]], "sites_fractional": [["W", 0.084, 0.626, 0.0737], ["Se", 0.7503, 0.2918, 0.0057], ["Se", 0.7504, 0.2907, 0.1424], ["W", 0.2505, 0.958, 0.0742], ["Se", 0.917, 0.6249, 0.0055], ["Se", 0.9178, 0.6257, 0.1425], ["W", 0.0844, 0.1257, 0.0741], ["Se", 0.751, 0.7924, 0.0055], ["Se", 0.7523, 0.7923, 0.1422], ["W", 0.2513, 0.4588, 0.0737], ["Se", 0.9176, 0.125, 0.0057], ["Se", 0.9181, 0.1259, 0.1427], ["W", 0.4165, 0.7911, 0.0744], ["Se", 0.084, 0.4586, 0.0056], ["Se", 0.0832, 0.4589, 0.141], ["W", 0.4177, 0.2927, 0.0741], ["Se", 0.0847, 0.959, 0.0058], ["Se", 0.0837, 0.9584, 0.1422], ["W", 0.5847, 0.6262, 0.0741], ["Se", 0.2512, 0.2922, 0.0057], ["Se", 0.2509, 0.2923, 0.1425], ["W", 0.7519, 0.9588, 0.0744], ["Se", 0.4179, 0.6259, 0.0058], ["Se", 0.4175, 0.6251, 0.1425], ["W", 0.584, 0.1256, 0.0741], ["Se", 0.2511, 0.7922, 0.0056], ["Se", 0.25, 0.7913, 0.1427], ["W", 0.7512, 0.4586, 0.0743], ["Se", 0.4172, 0.1254, 0.006], ["Se", 0.4169, 0.1253, 0.142], ["W", 0.9176, 0.7917, 0.0737], ["Se", 0.5847, 0.4593, 0.0059], ["Se", 0.5849, 0.4599, 0.1424], ["W", 0.9168, 0.2911, 0.0738], ["Se", 0.5836, 0.9581, 0.007], ["Se", 0.5843, 0.9584, 0.1426], ["O", 0.7691, 0.4259, 0.5685], ["O", 0.827, 0.0872, 0.4087], ["O", 0.5927, 0.4491, 0.7788], ["O", 0.9536, 0.6721, 0.527], ["N", 0.9125, 0.4384, 0.2542], ["O", 0.1077, 0.0406, 0.7264], ["O", 0.1775, 0.9291, 0.3954], ["Ti", 0.2296, 0.434, 0.7082], ["Ti", 0.9882, 0.229, 0.6415], ["O", 0.5887, 0.6817, 0.8429], ["Zr", 0.5331, 0.3781, 0.3269], ["O", 0.0986, 0.5832, 0.792], ["O", 0.1949, 0.2886, 0.6576], ["O", 0.7302, 0.1319, 0.5157], ["Zr", 0.463, 0.3859, 0.4703], ["O", 0.1714, 0.6778, 0.454], ["Ti", 0.2832, 0.7277, 0.7913], ["Zr", 0.6048, 0.334, 0.6193], ["N", 0.9695, 0.3261, 0.4658], ["O", 0.2975, 0.3464, 0.7578], ["N", 0.0197, 0.9549, 0.4988], ["Zr", 0.1165, 0.8558, 0.7104], ["N", 0.9099, 0.3292, 0.3494], ["O", 0.0908, 0.2338, 0.3249], ["Zr", 0.6305, 0.0349, 0.5918], ["O", 0.672, 0.3249, 0.3562], ["O", 0.3996, 0.1919, 0.4512], ["O", 0.4477, 0.4313, 0.3915], ["O", 0.1677, 0.9485, 0.2882], ["Ti", 0.0266, 0.2791, 0.3916], ["Zr", 0.3538, 0.3966, 0.5899], ["Zr", 0.8814, 0.3235, 0.5435], ["O", 0.424, 0.1782, 0.7607], ["Zr", 0.4747, 0.742, 0.6939], ["Ti", 0.9446, 0.0119, 0.4376], ["Zr", 0.7537, 0.2773, 0.2859], ["N", 0.8993, 0.6576, 0.4233], ["O", 0.9634, 0.0102, 0.2718], ["O", 0.4856, 0.5978, 0.5634], ["Zr", 0.122, 0.072, 0.3375], ["O", 0.3307, 0.5881, 0.7571], ["Zr", 0.6725, 0.723, 0.5362], ["Ti", 0.5641, 0.6674, 0.3084], ["O", 0.8209, 0.7573, 0.5868], ["O", 0.5051, 0.3726, 0.5554], ["O", 0.8156, 0.4475, 0.7568], ["Zr", 0.0085, 0.9476, 0.5832], ["Zr", 0.6045, 0.8511, 0.8219], ["N", 0.6234, 0.2262, 0.6902], ["Zr", 0.8967, 0.6156, 0.61], ["N", 0.5791, 0.6544, 0.7275], ["O", 0.9383, 0.1695, 0.7176], ["Zr", 0.2856, 0.4053, 0.3304], ["O", 0.1208, 0.6592, 0.3328], ["N", 0.7221, 0.5231, 0.6559], ["O", 0.7361, 0.0936, 0.2884], ["Zr", 0.6512, 0.9653, 0.463], ["Zr", 0.4316, 0.0038, 0.7326], ["O", 0.0416, 0.2986, 0.5704], ["O", 0.0046, 0.5187, 0.5905], ["O", 0.4649, 0.484, 0.2799], ["O", 0.3243, 0.2362, 0.3247], ["N", 0.2103, 0.1008, 0.5735], ["N", 0.2496, 0.8756, 0.7711], ["O", 0.2906, 0.7465, 0.6885], ["Zr", 0.184, 0.609, 0.6271], ["O", 0.5732, 0.2822, 0.26], ["Ti", 0.037, 0.4799, 0.3048], ["O", 0.5941, 0.0941, 0.4201], ["Zr", 0.0796, 0.787, 0.466], ["N", 0.5828, 0.9525, 0.6706], ["Ti", 0.2089, 0.1086, 0.4952], ["O", 0.6798, 0.9926, 0.8775], ["Zr", 0.7836, 0.9611, 0.3158], ["O", 0.3312, 0.495, 0.8669], ["O", 0.3354, 0.5522, 0.6513], ["Zr", 0.3114, 0.6811, 0.3991], ["O", 0.3078, 0.7946, 0.5816], ["Ti", 0.9893, 0.5087, 0.7359], ["O", 0.504, 0.1108, 0.5857], ["N", 0.1823, 0.4476, 0.3937], ["Zr", 0.2997, 0.9782, 0.5841], ["O", 0.6754, 0.5969, 0.3373], ["O", 0.378, 0.7475, 0.8513], ["O", 0.3604, 0.8816, 0.3588], ["Zr", 0.391, 0.0028, 0.4302], ["N", 0.1852, 0.4576, 0.2647], ["Zr", 0.4693, 0.5261, 0.7923], ["O", 0.7566, 0.3724, 0.4727], ["Zr", 0.7614, 0.7194, 0.4031], ["N", 0.637, 0.1357, 0.7829], ["O", 0.0185, 0.6429, 0.6851], ["N", 0.6005, 0.8668, 0.5453], ["N", 0.1123, 0.1557, 0.4226], ["Ti", 0.8083, 0.5503, 0.4824], ["Ti", 0.6249, 0.2922, 0.7571], ["Ti", 0.1939, 0.843, 0.3332], ["O", 0.2357, 0.542, 0.5557], ["O", 0.3915, 0.6299, 0.3335], ["O", 0.3669, 0.5947, 0.4626], ["Zr", 0.1774, 0.4248, 0.4869], ["N", 0.2651, 0.9585, 0.5001], ["O", 0.7529, 0.853, 0.4674], ["O", 0.7595, 0.9489, 0.7596], ["O", 0.4327, 0.3258, 0.6534], ["Zr", 0.3967, 0.7276, 0.5259], ["N", 0.8122, 0.1949, 0.625], ["O", 0.3029, 0.0173, 0.6746], ["O", 0.6427, 0.8047, 0.3671], ["N", 0.2805, 0.3259, 0.5089], ["Zr", 0.7323, 0.6072, 0.7273], ["Zr", 0.2972, 0.2004, 0.709], ["Ti", 0.9184, 0.9732, 0.7181], ["O", 0.6679, 0.8054, 0.2642], ["O", 0.0873, 0.8375, 0.6175], ["O", 0.4741, 0.8515, 0.7629], ["N", 0.9215, 0.9152, 0.3737], ["Zr", 0.7394, 0.1137, 0.7128], ["N", 0.9041, 0.804, 0.7214], ["N", 0.6624, 0.583, 0.476], ["N", 0.4436, 0.852, 0.4563], ["Zr", 0.7742, 0.2654, 0.4149], ["N", 0.0697, 0.4286, 0.6891], ["O", 0.9354, 0.0273, 0.64], ["H", 0.9645, 0.9405, 0.2498], ["H", 0.1348, 0.3807, 0.2377], ["H", 0.5173, 0.2456, 0.2279], ["H", 0.249, 0.5406, 0.2424], ["H", 0.2346, 0.4377, 0.863], ["H", 0.6666, 0.9915, 0.9164], ["H", 0.649, 0.1194, 0.8231], ["H", 0.347, 0.5892, 0.8716]]}, "definitions": "The barrier for holes is the channel's valence edge less the insulator's, and that for electrons is the insulator's conduction edge less the channel's. By our own rule, the glass's valence edge passes over one filled level for every 20 anions, which in oxides usually puts it 0.2 to 0.7 eV under the highest, and with nitrogen can put it further. Its conduction edge passes over up to as many empty levels that are spread over fewer than ten atoms.", "run_times": ["r²SCAN and HSE06 on the channel in our DFT code, 2 runs (3 to 12 atoms): 24 to 45 s each on 16 vCPUs (AMD EPYC, Intel Xeon).", "melt, quench and vibrations of the glass with PET-MAD, 6 runs (104 atoms): 1,508 to 2,267 s each on 4 vCPUs (AMD EPYC).", "r²SCAN relaxation of the glass in our DFT code, 6 runs (104 atoms): 190 to 417 s each on 16 vCPUs (AMD EPYC).", "levels of the glass in our DFT code, once with HSE06 and twice with dielectric-dependent PBE0, 6 runs (104 atoms): 248 to 750 s each on 16 vCPUs (AMD EPYC).", "melt and quench of the film with PET-MAD, 16 runs (132 atoms): 937 to 2,242 s each on 4 vCPUs (AMD EPYC, Intel Xeon).", "relaxation of the sheet on the film with PET-MAD and D3, 16 runs (168 atoms): 488 to 747 s each on 4 vCPUs (AMD EPYC).", "r²SCAN+rVV10 relaxation of the stack in our DFT code, 16 runs (168 atoms): 100 to 163 s each on 16 vCPUs (AMD EPYC)."]}